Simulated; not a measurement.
{"formula": "PbHg2UO6", "space_group": "R-3", "property": "effective masses", "method": {"name": "r²SCAN without spin–orbit coupling or phonons, as the bare bands' conductivity masses, averaged over each edge's carriers at 300 K", "program": "The DFT code and BoltzTraP2 26.3.1"}, "notes": ["A carrier's mass is the harmonic mean over directions.", "The distance to the next band is the least at one k-point, among the states within 0.1 eV of the edge.", "A density-of-states mass gives the effective density of states at 300 K, and can lie under the conductivity mass where a band isn't parabolic.", "Values are capped at 50 mₑ. A heavier mass is only rough, and the interpolation's noise can make it far too light.", "In reality an actinide's 5f bands are much changed by spin–orbit coupling and by correlation, which are left out, so the figures for any edge that is made of them are only a rough guide.", "Coordinates of k are in the reciprocal axes of the conventional cell.", "The remaining notes are on the crystal's structure and ground state.", "Where empty 5f levels set the gap, that in r²SCAN can be far narrower than a hybrid functional's, and we haven't tested it against measurement.", "With spin–orbit coupling a gap in r²SCAN is usually too narrow, so it needn't be nearer the real one than the gap without."], "caution": "Some of these results are doubtful; see the notes after them.", "structure": {"cell": {"a": 5.974, "c": 15.273}, "sites": [["Pb", "3a", 0, 0, 0], ["Hg", "6c", 0, 0, 0.2596], ["U", "3b", 0, 0, 0.5], ["O", "18f", 0.0075, 0.2882, 0.5802]], "relaxed_in": "r²SCAN", "starting_structure": "a calculated one from the Alexandria database"}, "values": {"electron_mass_mₑ": 44, "electron_masses_by_direction_mₑ": {"in the ab plane": "over 50", "along c": 26}, "electron_density_of_states_mass_mₑ": 21, "effective_density_of_conduction_states_at_300_K_per_cm3": 2.5e+21, "conduction_bottom_at": "Γ", "distance_to_the_next_conduction_band_eV": 0.12, "hole_mass_mₑ": 2.1, "hole_masses_by_direction_mₑ": {"in the ab plane": 2.0, "along c": 2.2}, "hole_density_of_states_mass_mₑ": 5.1, "effective_density_of_valence_states_at_300_K_per_cm3": 2.9e+20, "valence_top_at": "zone-boundary point k = (0.5, 0, 0.5)", "distance_to_the_next_valence_band_eV": 0.52}, "ground_state": {"method": "r²SCAN", "program": "dft", "energy_above_hull_meV_per_atom": 91, "magnetic_order": "none"}, "notes_on_the_results": {"notes": ["Electrons, whose edge lies at Γ: 68 mₑ in the ab plane and 26.1 along c, with a harmonic mean of 44.3. Their density-of-states mass, with all bands and valleys, is 21.2 mₑ. At the edge's own wavevector, the next band lies 0.46 eV higher. Among the states within 0.1 eV of the edge, that vertical distance falls to about 0.12 eV.", "HSE06 puts the conduction bottom near k = (0, 0, 0.75), so the electrons' masses may differ from these.", "With spin–orbit coupling the conduction bottom is at a point near k = (0, 0, 0.75), so the electrons' masses may differ from these."], "on_the_method": {"known_error": "We have no test on bands as narrow as its electrons', whose masses depend strongly on the functional, and whose real carriers often hop as small polarons."}}, "run_times": {"this_property": ["r²SCAN single point with band energies (10 atoms, 4×4×4 k-mesh, bands at 60 k-points): 18 s on 4 vCPUs (Intel Xeon).", "r²SCAN single point with band energies, 4 runs (10 atoms, 4×4×4 k-mesh): from 5 s (bands at 261 k-points) to 23 s (bands at 320 k-points) on 16 vCPUs (Intel Xeon), summing to 50 s.", "BoltzTraP2, band interpolation and Boltzmann transport (10 atoms, 3 bands, 583 irreducible k-points): 6 s on 4 vCPUs (AMD EPYC).", "Together these used 15 vCPU-minutes."]}}